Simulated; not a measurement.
{"formula": "Hg(NO3)(OH)", "space_group": "P2_1/c", "property": "Bader charges", "method": {"name": "r²SCAN+rVV10, with Bader's analysis of the density", "program": "our DFT code", "known_error": "In our tests on over 100 crystals, our DFT code's and VASP's mean charges of an element differed by 0.01 e in the median, and by about 0.3 e at most, in perchlorates, where our DFT code's match a calculation with all the electrons."}, "notes": ["Sites are numbered by element in the order of the structure's list, and are given only where an element's atoms differ by 0.05 e or more.", "A Bader charge is not an oxidation state: in a salt it's usually smaller, and in an alloy it also counts how the atoms share the space.", "Our own script averages the atoms' charges, and gives any maximum of the density on a bond between two like atoms of a non-metal or metalloid to those atoms.", "The values leave out spin–orbit coupling.", "The remaining notes are on the crystal's structure and ground state.", "The gap in r²SCAN+rVV10 is typically 20 to 30% too narrow, by our tests."], "structure": {"cell": {"a": 6.517, "b": 7.163, "c": 7.621, "beta": 114.42}, "sites": [["Hg", "4e", 0.004, 0.1311, 0.2725], ["N", "4e", 0.4135, 0.159, 0.0811], ["H", "4e", 0.2754, 0.6358, 0.9502], ["O", "4e", 0.1095, 0.6305, 0.9024], ["O", "4e", 0.213, 0.1049, 0.0384], ["O", "4e", 0.4266, 0.5722, 0.2977], ["O", "4e", 0.4434, 0.2005, 0.4961]], "relaxed_in": "r²SCAN+rVV10", "starting_structure": "a calculated one from the Materials Project"}, "values": {"mean_charges_e": {"Hg": 1.19, "N": 0.89, "H": 0.65, "O": -0.68}, "charges_of_unlike_sites_e": {"O1": -1.06, "O2": -0.59, "O3": -0.52, "O4": -0.55}, "mean_basin_volumes_Å3": {"Hg": 19.2, "N": 5.4, "H": 1.5, "O": 13.7}}, "ground_state": {"method": "r²SCAN+rVV10", "program": "our DFT code", "energy_above_hull_meV_per_atom": 0, "magnetic_order": "none"}, "run_times": {"this_property": ["Our DFT code, r²SCAN+rVV10 single point with Bader charges (28 atoms, 120 k-points): 19 s on 16 vCPUs (AMD EPYC)."]}}